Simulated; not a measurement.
{"formula": "BaCu2O2", "space_group": "I4_1/amd", "property": "point defect", "of": {"defect": "interstitial Ba"}, "method": {"name": "r²SCAN supercell at one k-point, searched from several starting structures in PBEsol, relaxed in VASP, given its energies by single points in our DFT code, corrected for its size, and set against HSE06's band edges", "program": "VASP 6.6.1 for the supercells' structures, with our DFT code for their energies, our DFT code for the band edges and the permittivity, and pydefect 0.10.1 for the correction", "known_error": "This sort of defect wasn't checked systematically, but donors' levels deeper than 0.1 eV were 0.4 eV from measured ones on average, and anion vacancies' 0.6 eV; formation energies were 0.5 eV off for Schottky and Frenkel pairs, nearly all in halides, and a like calculation of neutral oxygen vacancies was 0.8 eV off. All those tests but the oxygen vacancies' had VASP's energies for the supercells, and not our DFT code's. The cells weren't relaxed again in our DFT code, which would usually change the energies only slightly."}, "notes": ["Charges from +2 to 0 were calculated, in a supercell of 50 atoms whose images lie 10.0 Å apart. There, at one mean-value k-point, away from Γ, VASP relaxed six defect structures with PBEsol, and then, with r²SCAN, the best at each charge that the defect held. A relaxation stops, often at its first step in the second functional, once it is predicted to gain under 4 meV more in the first or 8 meV in the second, and that gain is counted. One that runs out of steps may have up to 50 meV left. The size correction (after Kumagai and Oba) uses a static permittivity of 11.0 to 16.5 by axis.", "Only its likeliest places were calculated, so a lower one may have been missed. Only the nearest neighbours are listed, so longer bonds may be left out. HSE06 often makes so wide a gap too narrow, by a few tenths of an eV or, in the widest, by over 2 eV, so levels may lie further from one edge or both than is given, and one just inside the true gap may be missed. The edges' error also passes into the formation energies of charged states, and of those with a shallow or localised carrier.", "The remaining notes are on the crystal's structure and ground state.", "r²SCAN puts Cu's and Ag's filled d levels too high, so such a compound's gap is typically 0.8 to 1.5 eV too narrow, and can close."], "caution": "Some of these results are doubtful; see the notes after them.", "values": {"host_band_gap_eV": 2.58, "stable_charges": [2, 1, 0], "further_charges_may_be_stable": true, "transition_levels": [{"charges": "+2/+1", "above_valence_band_eV": 2.49, "below_conduction_band_eV": 0.09, "kind": "shallow donor"}, {"charges": "+1/0", "above_valence_band_eV": 2.54, "below_conduction_band_eV": 0.04}], "formation_energy_with_fermi_level_at_valence_band_top_eV": {"+2": -0.1, "+1": 2.39, "0": 4.93}, "formation_energy_with_fermi_level_in_mid_gap_eV": 2.48, "growth_for_these_energies": {"favours_the_defect": "most", "chemical_potentials_from_elements_at_0_K_eV": {"Ba": -3.83}, "in_equilibrium_with": ["elemental Cu", "solid Ba₂CuO₃ from the Materials Project"]}, "opposite_growth": {"chemical_potentials_from_elements_at_0_K_eV": {"Ba": -4.39}, "in_equilibrium_with": ["solid CuO from the Materials Project"], "adds_to_formation_energy_eV": 0.56}}, "structure": {"origin_choice": 2, "cell": {"a": 5.729, "c": 10.033}, "sites": [["Ba", "4a", 0, 0.75, 0.125], ["Cu", "8d", 0, 0, 0.5], ["O", "8e", 0, 0.25, 0.1372]], "relaxed_in": "r²SCAN", "starting_structure": "a measured one from the Crystallography Open Database"}, "ground_state": {"method": "r²SCAN", "program": "our DFT code", "energy_above_hull_meV_per_atom": 0, "magnetic_order": "none"}, "notes_on_the_results": {"notes": ["Aligned by the mean electrostatic potential, HSE06's valence-band top lies 0.84 eV below r²SCAN's, and its conduction-band bottom 0.18 eV above r²SCAN's, whose gap is 1.56 eV with the supercell's settings. Unless it is said below, a deep level stays put while those edges move, so its depth changes by that edge's shift.", "The formation energies and levels are from single points in our DFT code with r²SCAN, at the same k-point, on the structures that VASP relaxed: the perfect cell's and the defect's at charges of +2, +1 and 0. The elements' energies are our DFT code's too, as the chemical potentials are. The structures, the spins, the orbitals that decide which states count and the band masses are VASP's. So are r²SCAN's own gap and band edges above.", "The level (+2/+1) is shallow: no deeper state of its electron was found by a search that began in PBEsol, and a hydrogen-like model with a calculated band mass of 0.36 free-electron masses binds it by roughly 0.094 eV.", "At a charge of +2, it has 6 O at 2.52 to 2.74 Å and 4 Cu at 2.90 Å, and 4 Cu atoms have moved 1.0 to 1.1 Å away from it. At a charge of 0, it has 6 O at 2.60 to 2.99 Å and 4 Cu at 2.92 to 2.99 Å, and 4 Cu atoms have moved 0.9 to 1.2 Å away from it.", "From its element at 0 K, whatever else that would form, it costs 3.83 eV less.", "No run was made at a negative charge, since the search stops where PBEsol shows no level of the defect's own for more electrons, so such a state isn't ruled out.", "O₂ is taken as no richer than at 1000 K and 1 bar, and all else is at 0 K. With the Fermi level less than 0.05 eV above the valence-band top its energy is below zero, so it would form until it had pushed the Fermi level back."]}, "run_times": {"this_property": ["Our DFT code, r²SCAN single point, 5 runs: from 9 s (10 atoms, 75 k-points) to 38 s (51 atoms, 1 k-point, charged cell) on 4 vCPUs (Intel Xeon), summing to 2.2 min.", "Our DFT code, HSE06 single point (10 atoms, 75 k-points): 19 s on 16 vCPUs (AMD EPYC).", "Our DFT code, r²SCAN single point with band energies (10 atoms, 5×5×5 k-mesh, bands at 4 k-points): 8 s on 4 vCPUs (AMD EPYC).", "Our DFT code, r²SCAN DFPT Γ-point phonons, permittivity and Born charges with their ground state (10 atoms, 5×5×5 k-mesh, 5×5×5 k-mesh for the density and further k-points of its own for the field's response): 31 s on 16 vCPUs (AMD EPYC).", "pydefect, finite-size charge corrections, 6 runs: 2 to 3 s each on 4 vCPUs (AMD EPYC), summing to 14 s.", "Its runs, timed or not, include those on the perfect crystal, and any on an element, but not those behind its hull of competing phases."]}}